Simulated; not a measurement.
{"formula": "Fe5Si3", "space_group": "Cmmm", "property": "orbital make-up of the electronic states", "method": {"name": "r²SCAN, with Löwdin's projections of the states", "program": "our DFT code", "known_error": "In our tests on 61 crystals, our DFT code and VASP agreed within 0.05 eV on a centre and 1 point on a share nine times in ten, but another choice of orbitals often changes a share by 10 to 60% of itself, and typically moves a centre by 0.1 eV, or by 0.3 for an early metal's d and 0.7 for a metal's p."}, "notes": ["Our DFT code projects the states on free atoms' orbitals, made orthogonal by Löwdin's method, and our own script averages over energy, so counts and shares are approximate.", "A shell's centre is the mean energy of the middle 80% of its filled states, over all its element's atoms, and its marks are the means around their 10% and 90% points. Its count includes its share of the bonds, so a formally empty shell has one too.", "Energies are from the Fermi level, and states are counted down to −12 eV, or −17 for Si 3p. A shell may have gaps between its marks, so its centre is a mean and needn't be a level. Weight in a distant band can pull a mark far out, and the centre too.", "Densities of states are of both spins, and are converged to about 5%, except beside narrow peaks and in dips. Those at the Fermi level are averaged over about 0.1 eV, so beside a steep edge they take in its tail.", "The rest of the states lies in shells that aren't named, such as most elements' outer s, or in no orbital, as between the atoms. Most metals' empty p shells aren't projected on, so their neighbours' counts and shares take in part of that weight.", "The remaining notes are on the crystal's structure and ground state.", "r²SCAN puts the magnetic metals Cr, Fe and Co too low in energy beside many of their compounds, so one that has been made can seem unstable, most of all where that element is among its competing phases.", "r²SCAN can give a metal moments that are too large, or that the real one lacks, and can choose the wrong order."], "caution": "The crystal's structure or ground state is in some doubt; see the notes after the results.", "values": {"filled_shells": {"Fe 3d": {"electrons_per_atom": 7.1, "centre_eV": -2.44, "lower_mark_eV": -5.2, "upper_mark_eV": -0.8}, "Si 3p": {"electrons_per_atom": 2.9, "centre_eV": -5.35, "lower_mark_eV": -9.2, "upper_mark_eV": -2.3}}, "states_at_the_fermi_level_per_eV_per_atom": 0.24, "mean_states_per_eV_per_atom_in_ranges_from_the_fermi_level": {"−1.5 to 0 eV": 1.01, "−0.3 to 0 eV": 0.31, "0 to 0.3 eV": 0.26, "0 to 1.5 eV": 0.68}, "shares_at_the_fermi_level_percent": {"Fe 3d": 85, "Si 3p": 8, "the rest": 7}, "states_at_the_fermi_level_per_eV_per_atom_of_its_element": {"Fe 3d": 0.32, "Si 3p": 0.048}}, "structure": {"cell": {"a": 5.525, "b": 7.798, "c": 3.872}, "sites": [["Fe", "2a", 0, 0, 0], ["Fe", "4e", 0.25, 0.25, 0], ["Fe", "4h", 0.2584, 0, 0.5], ["Si", "2b", 0.5, 0, 0], ["Si", "4j", 0, 0.2431, 0.5]], "relaxed_in": "r²SCAN", "starting_structure": "a calculated one from the Alexandria database"}, "ground_state": {"method": "r²SCAN", "program": "our DFT code", "energy_above_hull_meV_per_atom": 38, "magnetic_order": "antiferromagnetic"}, "notes_on_the_results": {"notes": ["Within 1.5 eV of the Fermi level the density of states, per eV and atom and averaged over about 0.1 eV, is highest (1.65) at −1.35 eV. It stays above half of that from −2.78 to −0.58 eV, which reaches beyond those 1.5 eV. Within 1.5 eV of the Fermi level it is lowest (0.24) at the Fermi level.", "The remaining notes are on the crystal's structure and ground state.", "Another structure of this formula, a measured one (COD 9009219) in space group P6_3/mcm, lies 31 meV per atom below the crystal."]}, "run_times": {"this_property": ["Our DFT code, r²SCAN single point with density of states (16 atoms, 315 k-points, 1,836-point k-mesh for the density of states, spin-polarised): 78 s on 16 vCPUs (AMD EPYC)."]}}